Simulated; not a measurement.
{"formula": "Ba8Rh2Au3", "space_group": "C2/m", "property": "relaxed structure and formation energy", "method": {"name": "r²SCAN", "program": "dft", "known_error": "On alloys and other crystals with few anions or none in our tests, it missed measured formation enthalpies by 0.05 eV per atom and volumes by 1.5% on average. Its competing phases and elements may have used any of our builds. Put on one zero, their energies agreed within 0.13 meV per atom in nine of ten, but about one magnetic run in fifty ended in another state."}, "notes": ["A learned potential took the relaxation's first steps, and DFT finished it. No distortion of lower symmetry was looked for, except any that an order of spins or orbitals brings, so the crystal may be unstable against one.", "The values with spin–orbit coupling rest on a further run, with no atom moved and the spins started along c. All the others leave it out.", "The hull is built from a list of measured and predicted phases of these elements, in the same method. Most of those were relaxed by a learned potential and then loosely by DFT, which in a few left the potential's cell as it was.", "In our tests the cohesive energies of 22 transition metals missed by 0.4 eV per atom on average, and a compound carries its elements' errors in proportion.", "The states at the Fermi level are averaged over about 0.1 eV.", "A label such as Ba1 counts that element's sites, in the structure's order.", "The formation energy is relative to bcc Ba, fcc Rh and fcc Au.", "Our list of phases has no other structure of this formula, so none was compared."], "caution": "Some of these results are doubtful; see the notes after them.", "structure": {"cell": {"a": 16.061, "b": 9.229, "c": 7.892, "beta": 108.74}, "sites": [["Ba", "4i", 0.127, 0, 0.7372], ["Ba", "4i", 0.366, 0, 0.2773], ["Ba", "8j", 0.1367, 0.2433, 0.271], ["Rh", "4i", 0.2523, 0, 0.5005], ["Au", "2a", 0, 0, 0], ["Au", "4h", 0, 0.2505, 0.5]], "relaxed_in": "r²SCAN", "before_relaxation": {"source": "a calculated one from the Alexandria database", "space_group": "C2/m", "cell": {"a": 16.203, "b": 9.335, "c": 7.921, "beta": 108.76}, "sites": [["Ba", "4i", 0.1267, 0, 0.7366], ["Ba", "4i", 0.368, 0, 0.2723], ["Ba", "8j", 0.137, 0.2435, 0.2692], ["Rh", "4i", 0.2515, 0, 0.5043], ["Au", "2a", 0, 0, 0], ["Au", "4h", 0, 0.2515, 0.5]]}}, "values": {"formation_energy_eV_per_atom": -0.46, "energy_above_hull_meV_per_atom": 29, "cohesive_energy_eV_per_atom": 3.34, "band_gap_eV": 0.0, "states_at_fermi_level_per_eV_per_atom": 0.59, "unenhanced_sommerfeld_coefficient_mJ_per_K2_per_mol_of_atoms": 1.39, "density_g_per_cm3": 5.68, "volume_Å3_per_atom": 42.61, "magnetic_order": "ferromagnetic", "kind_of_order_is_decided_in_this_method": false, "net_moment_μB_per_formula_unit": 0.4, "formation_energy_with_spin_orbit_eV_per_atom": -0.451, "band_gap_with_spin_orbit_eV": 0.0, "states_at_fermi_level_with_spin_orbit_per_eV_per_atom": 0.6, "dimensions_of_bonding": 3, "is_polar": false, "nearest_neighbours_Å": {"Ba–Rh": 2.92, "Ba–Au": 3.25}, "neighbours": {"Ba1": "1 Rh at 3.16 Å and 3 Au (2 at 3.25 and 1 at 3.34 Å)", "Ba2": "1 Rh at 2.92 Å and 2 Au at 3.25 Å", "Ba3": "2 Rh at 3.10 and 3.16 Å and 2 Au at 3.26 and 3.38 Å", "Rh": "6 Ba (1 at 2.92, 2 at 3.10 and 3 at 3.16 Å) [octahedron, angles 85 to 97°]", "Au1": "6 Ba (2 at 3.34 and 4 at 3.38 Å) [octahedron, angles 83 to 97°]", "Au2": "6 Ba (4 at 3.25 and 2 at 3.26 Å) [octahedron, angles 82 to 99°]"}, "lowest_mixture_of_other_formulas": [{"formula": "Ba5RhAu2", "space_group": "Pbam", "share_of_atoms": 0.923, "formation_energy_eV_per_atom": -0.512, "structure_is_by_analogy": true}, {"formula": "BaRh", "space_group": "R-3m", "share_of_atoms": 0.077, "formation_energy_eV_per_atom": -0.223, "structure_is_from": "Alexandria"}], "energy_above_that_mixture_meV_per_atom": 29}, "notes_on_the_results": {"notes": ["The magnetic order is undecided, since no order with opposed spins was tried. DFT often gives a metal weak moments that the real one lacks, so this one's may not be real."]}, "run_times": {"relaxation_and_ground_state": ["The learned potential PET-MAD, first guess at the structure, which DFT may not use (13 atoms): 46 s on 4 vCPUs (AMD EPYC).", "r²SCAN single point, 2 runs (13 atoms): 27 s (72 k-points, light settings) and 74 s (24 k-points, spin-polarised) on 4 vCPUs (Intel Xeon).", "r²SCAN single point, 2 runs (13 atoms, 72 k-points, spin-polarised, light settings): 16 to 40 s each on 16 vCPUs (Intel Xeon).", "r²SCAN relaxation, 3 runs (13 atoms): from 22 s (189 k-points, 4 steps) to 2.2 min (64 k-points, spin-polarised, 6 steps) on 16 vCPUs, summing to 3.5 min.", "r²SCAN single point with band energies (13 atoms, 189 k-points, bands at 144 k-points, spin-polarised): 97 s on 16 vCPUs (AMD EPYC).", "r²SCAN single point with density of states (13 atoms, 48 k-points, 384-point k-mesh for the density of states, spin-polarised): 41 s on 16 vCPUs (AMD EPYC).", "r²SCAN+SOC single point with density of states (13 atoms, 48 k-points, 384-point k-mesh for the density of states): 14 min on 16 vCPUs (Intel Xeon).", "Together these used 5.6 vCPU-hours."]}}